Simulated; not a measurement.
{"film": "amorphous Si₃N₄", "guest": "Rh", "charge": "0", "method": "Plane-wave PAW DFT in our DFT code, at Γ, in fixed periodic cells with one added atom of the guest. Many starts were proposed by a learned potential, and r²SCAN found every structure here, with a cutoff of 330 eV, coarse grids and a held total spin. Energies are single points at those structures, with a free spin and the program's search for lower electronic states, in r²SCAN, r²SCAN+rVV10 and PBEsol at 570 eV, and in HSE06 and DD-PBE0 at 510 eV. (The cutoffs are smooth, and the program's warnings quote their upper ends, 10% higher.) Another method may prefer another site, spin or path than r²SCAN's. DD-PBE0 is PBE0 with 1/ε∞ of exact exchange, here 0.24. A full shell with a wide gap was tested for a magnetic state only in r²SCAN. There is no spin–orbit coupling, and no thermal or zero-point term. A cell's highest filled and lowest empty Kohn–Sham levels are given where they lie at the guest, shifted for its images, which can put them outside the gap.", "cells": "The film is modelled by 6 periodic cells, with no surface, which were chosen from 32 for a low energy, a wide gap and few dangling bonds. First learned NEP potentials quenched them from the melt at a median rate of about 20 K/ps and a chosen density, with springs against gas molecules, and the learned PET-MAD-S 1.6 annealed those. r²SCAN, in an earlier build of our DFT code, then aged each by keeping whichever of over 100 local disturbances lowered it, and r²SCAN+rVV10 relaxed it to zero stress. This record uses 4 of them.", "check_against_measurements": "This film and charge haven't been checked. In the method's main check, which it missed, singly charged ions' barriers in SiO₂ and As₂Se₃ were about a quarter too low. Six looser comparisons were from 56% too low to 31% too high, and four disputed or doubtful measurements were missed by factors of 2 to 9.", "known_errors": "Cells' barriers scatter by a median 21% of their mean. A missed chain leaves a barrier too high, and a missed site too low. Searched twice as hard from another seed, 11 barriers under 2.8 eV moved by a mean of 7% (37% at worst). Higher ones are usually too high: 11 moved by a mean of 12% (39% at worst), mostly downwards. The RPA, at r²SCAN's structures, differed from 113 full shells' barriers by a mean of 4%, and VASP's r²SCAN from 14 barriers by 1%. In cells four times as large, 9 barriers at charge +1 moved by a mean of 1.4%, and 3 other saddles weren't found again. Real films have rarer and deeper traps, and other defects, than a few small cells do.", "film_alone": {"atoms_in_a_cell": {"N": 64, "Si": 48}, "density_g_per_cm3": 3.08, "r²SCAN_permittivity_at_Γ_as_a_median_of_three_cells": {"static": 8.44, "optical": 4.11}, "gap_at_Γ_eV": {"r²SCAN": 3.44, "r²SCAN+rVV10": 3.4, "PBEsol": 2.91, "HSE06": 4.31, "DD-PBE0": 4.98}, "flaws_summed_over_these_cells": {"N with 4 bonds": 14, "N with 2 bonds": 8, "Si with 5 bonds": 6}}, "definitions": "A cell's barrier is the highest top on the lowest chain of hops found that takes the guest from its lowest site to a site at least 10 Å away, and counts from the lowest site. The search, in r²SCAN, pulled the guest from the low sites in many directions, ran elastic bands between some of them, converged the saddles that mattered, and relaxed to both sides of each. The other methods were run only at the first site and r²SCAN's one or two highest tops, so they can miss their own highest. It's that atom's own barrier, with no field and no other defect. The charge is the whole cell's, and the barrier has no correction for its images. The film's strain energy is that of its atoms as they stand, with the guest taken away, over the untouched film. Its lasting change compares the last site with the first, each emptied and relaxed. Two of the film's atoms count as bonded up to 0.33 Å over their covalent radii's sum, unless both are Si, Ge, B or P and they share two or more N, O or C neighbours. A bond is listed as broken or made only if their distance also changes by over 0.5 Å, and a metal's contacts with metals, Si or Ge aren't listed.", "this_charge's_mean_energy_over_the_stablest_at_mid-gap_eV": {"r²SCAN": 0.19, "HSE06": 0.03}, "mean_barrier_eV": {"r²SCAN": 3.03, "r²SCAN+rVV10": 3.05, "PBEsol": 2.75, "HSE06": 2.97, "DD-PBE0": 2.97}, "methods_spread_percent_of_r²SCAN's": 10, "methods_agree_on_the_cells'_order": true, "rates": {"about": "log₁₀ of the rate a second of such a move, from each method's mean barrier, with an assumed prefactor of 10¹³ a second, no field, and the film and the charge unchanged. An error of 0.2 eV is 1.5 powers of ten at 400 °C.", "100 °C": {"r²SCAN": -27.9, "r²SCAN+rVV10": -28.2, "PBEsol": -24.1, "HSE06": -27.1, "DD-PBE0": -27.1, "r²SCAN's_slowest_and_fastest_cells": [-44.3, -8.3]}, "400 °C": {"r²SCAN": -9.7, "r²SCAN+rVV10": -9.8, "PBEsol": -7.6, "HSE06": -9.2, "DD-PBE0": -9.2, "r²SCAN's_slowest_and_fastest_cells": [-18.7, 1.2]}}, "by_cell": {"cell 1": {"search": "4 paths that a learned potential proposed, 323 pulls (24 of them drawing together atoms of the film that had lost a bond) and 18 bands met 71 sites and 22 converged saddles, in 8,660 force calls, of which the last 3,934 gained little or nothing.", "barrier_eV": {"r²SCAN": 1.57, "r²SCAN+rVV10": 1.65, "PBEsol": 1.52, "HSE06": 1.45, "DD-PBE0": 1.46}, "r²SCAN": {"lowest_site": {"film's_bonds_changed": {"broken": {"Si–N": 1}}, "neighbours_Å": "Si 2.24, N 2.27, N 2.56, N 2.66, N 2.70, Si 2.87", "guest's_Bader_charge_e": -0.06, "cell's_moment_μB": 1.0, "guest's_Hirshfeld_moment_μB": 0.89, "highest_filled_level": {"over_the_film's_valence_edge_eV": 0.16, "share_on_the_guest": 0.64}, "lowest_empty_level": {"over_the_film's_valence_edge_eV": 1.83, "share_on_the_guest": 0.75}, "film's_strain_energy_eV": 2.16, "atoms_within_3.6_Å_of_the_guest_xyz": "Si -2.03 0.93 -0.19; N 0.49 1.92 1.11; N 1.56 1.51 -1.36; N 2.20 -1.48 0.22; N 0.86 -0.42 2.53; N -0.21 -2.54 1.24; Si 1.32 -1.88 1.72; N -1.53 1.99 -1.43; Si 1.59 1.12 2.29; Si 1.27 2.83 -0.23; N -1.63 -2.36 -1.31; Si -1.04 2.31 2.03; Si -0.50 -3.29 -0.30; N -0.41 0.53 -3.33; N -3.31 -0.21 -0.73; N -2.44 2.14 1.06; Si 1.19 1.08 -3.02"}, "highest_top": {"distance_from_the_lowest_site_Å": 8.1, "film's_bonds_changed_since_then": {"broken": {"Si–N": 1}, "made": {"Si–N": 1}}, "neighbours_Å": "N 2.01, Si 2.20, Si 2.90", "guest's_Bader_charge_e": -0.07, "cell's_moment_μB": 1.0, "guest's_Hirshfeld_moment_μB": 0.83, "highest_filled_level": {"over_the_film's_valence_edge_eV": 0.78, "share_on_the_guest": 0.7}, "lowest_empty_level": {"over_the_film's_valence_edge_eV": 2.0, "share_on_the_guest": 0.73}, "film's_strain_energy_eV": 2.55, "atoms_within_3.6_Å_of_the_guest_xyz": "N 1.01 -1.14 -1.31; Si -1.09 0.47 -1.85; N -0.22 2.03 -1.79; N 0.46 -0.97 2.53; N 1.71 1.30 1.73; N -2.39 1.19 -0.83; Si 0.34 -2.63 -1.03; Si -1.27 2.55 -0.53; Si 0.23 2.04 2.30; N -0.49 2.89 0.99; N 0.29 -3.03 0.61; N -1.15 1.02 2.79; Si 1.18 -2.31 1.87; Si 2.02 -0.17 2.61; N -2.94 -1.54 0.15; Si 2.41 -0.93 -2.17; N 2.70 -1.49 1.65; Si -3.51 0.18 -0.03; N 2.91 0.67 -1.96; Si -0.95 -0.61 3.40"}, "hops": [{"top_eV": 1.38, "top_is": "the highest point of a pull or a band, as no saddle converged", "neighbours_at_the_top_Å": "N 2.09, Si 2.23, N 2.23, N 2.37, Si 2.42, Si 2.50, N 2.53, N 2.63", "next_site_eV": 0.74, "neighbours_there_Å": "N 2.05, N 2.17, Si 2.20, N 2.25, N 2.60", "guest_moves_Å": 4.5, "film's_largest_move_Å": 0.7, "lesser_sites_passed": 2}, {"top_eV": 1.31, "neighbours_at_the_top_Å": "N 2.07, Si 2.30, N 2.34, N 2.50, N 2.62, N 2.73, Si 2.88", "next_site_eV": 0.96, "neighbours_there_Å": "N 2.08, N 2.28, Si 2.29, N 2.34", "guest_moves_Å": 1.9, "film's_largest_move_Å": 0.9}, {"top_eV": 1.35, "neighbours_at_the_top_Å": "N 2.13, N 2.16, Si 2.37, Si 2.39, N 2.64, N 2.73", "next_site_eV": 0.35, "neighbours_there_Å": "N 2.17, Si 2.20, N 2.23, N 2.28, N 2.44", "guest_moves_Å": 0.9, "film's_largest_move_Å": 1.3}, {"top_eV": 1.57, "neighbours_at_the_top_Å": "N 2.01, Si 2.20, Si 2.90", "next_site_eV": 0.18, "neighbours_there_Å": "Si 2.27, N 2.28, N 2.31, N 2.37, N 2.39, Si 2.43, Si 2.47", "guest_moves_Å": 3.1, "film's_largest_move_Å": 0.9, "lesser_sites_passed": 4}, {"top_eV": 1.57, "neighbours_at_the_top_Å": "N 2.10, N 2.26, Si 2.31, N 2.38, Si 2.59, N 2.68", "next_site_eV": 0.93, "neighbours_there_Å": "N 2.16, Si 2.16, N 2.43, Si 2.43, N 2.46, N 2.51, N 2.67", "guest_moves_Å": 2.2, "film's_largest_move_Å": 1.2}, {"top_eV": 1.4, "neighbours_at_the_top_Å": "N 2.11, Si 2.11, N 2.20, N 2.62, N 2.70", "next_site_eV": 1.37, "neighbours_there_Å": "N 2.09, Si 2.11, N 2.21, N 2.47, N 2.66", "guest_moves_Å": 0.9, "film's_largest_move_Å": 0.2}], "film's_bonds_changed_at_the_end": {"broken": {"Si–N": 2}, "made": {"Si–N": 2}}, "lasting_change_in_the_film_eV": 0.18}}, "cell 2": {"search": "7 paths that a learned potential proposed, 447 pulls (33 of them drawing together atoms of the film that had lost a bond) and 22 bands met 89 sites and 34 converged saddles, in 11,598 force calls, of which the last 3,805 gained little or nothing.", "barrier_eV": {"r²SCAN": 2.67, "r²SCAN+rVV10": 2.68, "PBEsol": 2.61, "HSE06": 2.62, "DD-PBE0": 2.63}, "r²SCAN": {"lowest_site": {"film's_bonds_changed": {"broken": {"Si–N": 2}}, "neighbours_Å": "N 1.92, N 2.19, Si 2.21, N 2.25, Si 2.30, N 2.64", "guest's_Bader_charge_e": -0.41, "cell's_moment_μB": 1.0, "guest's_Hirshfeld_moment_μB": 0.53, "highest_filled_level": {"over_the_film's_valence_edge_eV": -0.0, "share_on_the_guest": 0.37}, "lowest_empty_level": {"over_the_film's_valence_edge_eV": 0.95, "share_on_the_guest": 0.47}, "film's_strain_energy_eV": 4.22, "atoms_within_3.6_Å_of_the_guest_xyz": "N -1.35 1.31 0.40; N 1.72 1.18 -0.65; Si -1.37 -1.69 -0.40; N 0.37 -2.14 -0.57; Si -0.89 0.08 -2.11; N 1.49 0.69 2.07; Si 1.38 -1.55 -1.96; Si -2.32 0.84 1.69; Si -1.42 2.56 -0.78; N -2.05 -1.23 -1.94; N 0.45 -0.56 -3.02; Si 1.51 2.76 -0.16; N -1.31 1.74 -2.30; Si 1.12 -2.90 0.89; N 0.10 -2.47 2.21; Si 2.81 -0.40 1.78; Si 3.20 0.45 -0.88; N 2.54 -1.96 1.05; Si 0.27 0.62 3.31; N -1.42 0.52 3.10; N -0.06 3.51 -0.39; N -2.32 -2.56 0.75"}, "highest_top": {"distance_from_the_lowest_site_Å": 6.7, "film's_bonds_changed_since_then": {"broken": {"Si–N": 1}, "made": {"Si–N": 2}}, "neighbours_Å": "N 2.00, N 2.22, Si 2.24, Si 2.26, N 2.27, Si 2.51", "guest's_Bader_charge_e": -0.31, "cell's_moment_μB": 1.0, "guest's_Hirshfeld_moment_μB": 0.69, "highest_filled_level": {"over_the_film's_valence_edge_eV": 0.92, "share_on_the_guest": 0.53}, "lowest_empty_level": {"over_the_film's_valence_edge_eV": 2.14, "share_on_the_guest": 0.61}, "film's_strain_energy_eV": 3.08, "atoms_within_3.6_Å_of_the_guest_xyz": "N -1.69 0.31 -1.02; N 1.89 -1.08 0.43; Si 0.86 -1.98 -0.60; Si 1.32 1.68 -0.74; N 1.39 1.36 1.17; Si 1.71 -0.15 1.84; Si -1.69 2.01 -0.77; N -0.11 2.74 -0.57; N -0.32 -2.98 0.01; N 1.61 0.99 -2.36; N 0.61 -1.04 2.80; Si -2.42 -0.89 -1.99; Si -0.83 -0.16 3.14; N 0.42 -2.35 -2.25; N -0.67 1.58 2.89; N -2.23 -0.84 2.41; Si 0.87 2.43 2.40; N -2.52 2.44 0.69"}, "hops": [{"top_eV": 2.15, "neighbours_at_the_top_Å": "N 2.16, Si 2.19, N 2.32, N 2.45, Si 2.51, N 2.69, Si 2.79", "next_site_eV": 1.26, "neighbours_there_Å": "N 2.04, N 2.08, Si 2.41, N 2.47", "guest_moves_Å": 3.7, "film's_largest_move_Å": 0.9, "lesser_sites_passed": 6}, {"top_eV": 2.07, "neighbours_at_the_top_Å": "Si 2.16, N 2.17, N 2.23, N 2.26, N 2.63", "next_site_eV": 1.09, "neighbours_there_Å": "N 2.18, Si 2.21, N 2.31, N 2.37, N 2.43, Si 2.48, Si 2.59, N 2.66", "guest_moves_Å": 1.9, "film's_largest_move_Å": 0.6, "lesser_sites_passed": 1}, {"top_eV": 2.67, "neighbours_at_the_top_Å": "N 2.00, N 2.22, Si 2.24, Si 2.26, N 2.27, Si 2.51", "next_site_eV": 1.3, "neighbours_there_Å": "N 1.98, N 2.07, Si 2.19, Si 2.27, N 2.51, N 2.66", "guest_moves_Å": 3.3, "film's_largest_move_Å": 1.1, "lesser_sites_passed": 6}, {"top_eV": 2.05, "top_is": "the highest point of a pull or a band, as no saddle converged", "neighbours_at_the_top_Å": "Si 2.16, N 2.19, Si 2.25, N 2.34, N 2.38, N 2.43, N 2.53, Si 2.69", "next_site_eV": 0.86, "neighbours_there_Å": "N 2.04, N 2.15, N 2.23, Si 2.44, Si 2.50", "guest_moves_Å": 3.4, "film's_largest_move_Å": 0.6, "lesser_sites_passed": 2}, {"top_eV": 2.38, "top_is": "a site with next to no barrier beside it", "neighbours_at_the_top_Å": "N 2.18, Si 2.21, Si 2.32, N 2.43, N 2.43, N 2.46, N 2.53", "next_site_eV": 0.46, "neighbours_there_Å": "N 2.17, N 2.20, Si 2.22, N 2.28, Si 2.37, Si 2.54, N 2.60", "guest_moves_Å": 3.6, "film's_largest_move_Å": 0.8, "lesser_sites_passed": 2}, {"top_eV": 1.28, "neighbours_at_the_top_Å": "Si 2.19, N 2.26, N 2.26, Si 2.31, N 2.33", "next_site_eV": 0.5, "neighbours_there_Å": "N 2.12, N 2.15, Si 2.27, N 2.29, Si 2.42, N 2.46", "guest_moves_Å": 1.4, "film's_largest_move_Å": 0.2}], "film's_bonds_changed_at_the_end": {"broken": {"Si–N": 1}, "made": {"Si–N": 2}}, "lasting_change_in_the_film_eV": 0.0}}, "cell 3": {"search": "4 paths that a learned potential proposed, 274 pulls and 12 bands met 81 sites and 20 converged saddles, in 8,391 force calls, of which the last 4,961 gained little or nothing.", "barrier_eV": {"r²SCAN": 3.63, "r²SCAN+rVV10": 3.65, "PBEsol": 3.18, "HSE06": 3.46, "DD-PBE0": 3.47}, "r²SCAN": {"lowest_site": {"film's_bonds_changed": "none", "neighbours_Å": "N 2.14, N 2.14, Si 2.32, N 2.44, Si 2.94", "guest's_Bader_charge_e": -0.03, "cell's_moment_μB": 1.0, "guest's_Hirshfeld_moment_μB": 0.78, "highest_filled_level": {"over_the_film's_valence_edge_eV": 1.15, "share_on_the_guest": 0.54}, "lowest_empty_level": {"over_the_film's_valence_edge_eV": 2.65, "share_on_the_guest": 0.63}, "film's_strain_energy_eV": 1.15, "atoms_within_3.6_Å_of_the_guest_xyz": "N 1.03 -0.69 1.74; N -1.20 0.20 -1.76; Si 0.16 1.42 -1.83; N 1.05 -1.52 -1.60; Si -0.58 -1.38 -2.08; N -2.74 -0.57 0.38; Si -0.28 -0.90 2.74; Si -2.10 -2.04 0.25; N 1.55 2.27 -1.48; N -1.06 -2.41 1.85; N -1.45 -2.57 -1.28; N -1.22 0.53 3.00; Si 1.99 -0.53 -2.68; N 0.87 0.61 -3.24; Si 1.86 -2.80 -0.76; N 2.79 1.91 0.68; Si 2.99 1.53 -0.97; Si 2.27 -1.80 2.07; Si -2.36 1.24 -2.38"}, "highest_top": {"distance_from_the_lowest_site_Å": 10.6, "film's_bonds_changed_since_then": "none", "neighbours_Å": "N 2.11, N 2.24, N 2.26, Si 2.28, Si 2.37, N 2.50, N 2.56, Si 2.60", "guest's_Bader_charge_e": -0.15, "cell's_moment_μB": 1.0, "guest's_Hirshfeld_moment_μB": 0.68, "highest_filled_level": {"over_the_film's_valence_edge_eV": 1.1, "share_on_the_guest": 0.64}, "lowest_empty_level": {"over_the_film's_valence_edge_eV": 2.5, "share_on_the_guest": 0.57}, "film's_strain_energy_eV": 1.21, "atoms_within_3.6_Å_of_the_guest_xyz": "N 1.69 -1.25 -0.19; N -0.99 -1.55 -1.27; N 0.04 2.11 0.81; Si -1.27 1.85 -0.36; Si 1.69 -0.67 1.52; N -2.45 0.51 -0.04; Si 0.41 -2.46 -0.58; N 0.27 -0.30 2.53; Si -0.86 -0.12 -2.45; N -0.70 1.62 -1.99; Si -2.46 -1.20 -0.39; Si -0.05 1.40 2.44; N -0.04 -3.12 0.97; Si 2.91 -0.73 -1.38; N 2.96 0.48 1.70; N 0.40 -0.66 -3.44; N -2.70 -2.16 1.01"}, "hops": [{"top_eV": 2.68, "neighbours_at_the_top_Å": "N 1.99, N 2.09, Si 2.19, Si 2.23, N 2.25", "next_site_eV": 2.24, "neighbours_there_Å": "N 2.04, N 2.13, N 2.22, Si 2.29, Si 2.35, Si 2.37, Si 2.42, N 2.53", "guest_moves_Å": 3.5, "film's_largest_move_Å": 0.5, "lesser_sites_passed": 2}, {"top_eV": 3.12, "neighbours_at_the_top_Å": "N 1.91, Si 2.20, N 2.20, N 2.31, Si 2.38, Si 2.57, N 2.67", "next_site_eV": 1.05, "neighbours_there_Å": "N 2.06, N 2.20, Si 2.21, N 2.29, Si 2.45, N 2.70", "guest_moves_Å": 1.9, "film's_largest_move_Å": 0.4}, {"top_eV": 1.89, "neighbours_at_the_top_Å": "N 2.29, Si 2.30, N 2.31, Si 2.54, N 2.67, Si 2.88", "next_site_eV": 1.38, "neighbours_there_Å": "N 2.18, Si 2.26, N 2.33, N 2.34, N 2.41", "guest_moves_Å": 3.1, "film's_largest_move_Å": 0.3, "lesser_sites_passed": 1}, {"top_eV": 3.63, "neighbours_at_the_top_Å": "N 2.11, N 2.24, N 2.26, Si 2.28, Si 2.37, N 2.50, N 2.56, Si 2.60", "next_site_eV": 3.13, "neighbours_there_Å": "N 2.08, N 2.28, Si 2.32, N 2.32, N 2.40, Si 2.42, Si 2.47, Si 2.49, N 2.62", "guest_moves_Å": 3.8, "film's_largest_move_Å": 0.3, "lesser_sites_passed": 1}], "film's_bonds_changed_at_the_end": "none", "lasting_change_in_the_film_eV": 0.0}}, "cell 4": {"search": "15 paths that a learned potential proposed, 1069 pulls (171 of them drawing together atoms of the film that had lost a bond) and 19 bands met 253 sites and 63 converged saddles, in 31,715 force calls, of which the last 14,370 gained little or nothing.", "barrier_eV": {"r²SCAN": 4.24, "r²SCAN+rVV10": 4.22, "PBEsol": 3.67, "HSE06": 4.33, "DD-PBE0": 4.33}, "r²SCAN": {"lowest_site": {"film's_bonds_changed": {"broken": {"Si–N": 3}, "made": {"Si–N": 2}}, "neighbours_Å": "N 2.12, N 2.17, Si 2.23, N 2.38, N 2.49", "guest's_Bader_charge_e": -0.06, "cell's_moment_μB": 1.0, "guest's_Hirshfeld_moment_μB": 0.72, "highest_filled_level": {"over_the_film's_valence_edge_eV": 0.35, "share_on_the_guest": 0.4}, "lowest_empty_level": {"over_the_film's_valence_edge_eV": 1.65, "share_on_the_guest": 0.64}, "film's_strain_energy_eV": 2.33, "atoms_within_3.6_Å_of_the_guest_xyz": "N 0.11 -1.01 1.87; N 0.24 1.29 -1.72; Si -1.89 1.14 0.36; N 1.90 1.37 0.43; N 1.16 -2.17 -0.35; Si 1.13 2.47 -0.65; Si 0.45 -2.51 1.19; Si 1.26 0.10 -2.61; N -1.35 1.89 1.81; Si 0.42 -2.70 -1.82; Si -1.25 2.04 -2.34; N -2.15 2.49 -0.83; Si 0.97 -0.50 3.24; N 0.66 -1.49 -3.00; N 2.86 0.10 -1.89; N -3.48 0.38 0.51; Si 2.29 1.86 2.02; Si 3.24 1.34 -0.78"}, "highest_top": {"distance_from_the_lowest_site_Å": 7.0, "film's_bonds_changed_since_then": {"broken": {"Si–N": 4}, "made": {"Si–N": 3}}, "neighbours_Å": "N 2.12, N 2.14, Si 2.19, Si 2.26, Si 2.37, Si 2.41, N 2.52, N 2.52, N 2.52, Si 2.65", "guest's_Bader_charge_e": -0.49, "cell's_moment_μB": 1.0, "guest's_Hirshfeld_moment_μB": 0.56, "lowest_empty_level": {"over_the_film's_valence_edge_eV": 0.75, "share_on_the_guest": 0.49}, "film's_strain_energy_eV": 2.69, "atoms_within_3.6_Å_of_the_guest_xyz": "N 0.03 -1.93 0.88; N 1.83 1.09 0.15; Si 1.18 0.62 1.73; Si 1.18 -1.85 -0.53; Si -1.73 -1.47 0.68; Si 0.90 1.84 -1.28; N -2.30 0.20 1.01; N -1.78 -1.37 -1.16; N 0.23 0.65 -2.43; Si -1.43 0.11 -2.23; N -2.16 1.41 -1.40; N -0.24 2.92 -0.63; N 0.47 1.85 2.58; N 1.99 -0.73 2.43; N 2.88 -1.50 -0.22; Si 3.32 0.17 -0.05; Si -3.22 0.81 -0.25; N 0.95 -2.66 -1.84; Si 1.11 -2.25 2.26"}, "hops": [{"top_eV": 2.21, "neighbours_at_the_top_Å": "N 2.14, Si 2.21, N 2.28, N 2.41, N 2.52", "next_site_eV": 1.98, "neighbours_there_Å": "N 2.12, Si 2.19, N 2.29, N 2.43, N 2.52", "guest_moves_Å": 0.8, "film's_largest_move_Å": 1.1, "lesser_sites_passed": 1}, {"top_eV": 2.9, "neighbours_at_the_top_Å": "N 2.03, N 2.10, Si 2.31, N 2.54, N 2.58", "next_site_eV": 2.63, "neighbours_there_Å": "N 2.13, Si 2.52, N 2.62, N 2.67, Si 2.78, Si 2.98", "guest_moves_Å": 3.6, "film's_largest_move_Å": 1.0, "lesser_sites_passed": 5}, {"top_eV": 2.86, "neighbours_at_the_top_Å": "N 2.17, Si 2.38, N 2.51, N 2.67, Si 2.91", "next_site_eV": 1.82, "neighbours_there_Å": "N 2.13, N 2.18, N 2.19, Si 2.28, N 2.53", "guest_moves_Å": 2.4, "film's_largest_move_Å": 0.4}, {"top_eV": 4.24, "neighbours_at_the_top_Å": "N 2.12, N 2.14, Si 2.19, Si 2.26, Si 2.37, Si 2.41, N 2.52, N 2.52, N 2.52, Si 2.65", "next_site_eV": 2.92, "neighbours_there_Å": "N 2.03, N 2.11, Si 2.17, N 2.45", "guest_moves_Å": 4.0, "film's_largest_move_Å": 0.7, "lesser_sites_passed": 4}, {"top_eV": 3.26, "neighbours_at_the_top_Å": "N 2.04, N 2.17, Si 2.31, N 2.64", "next_site_eV": 2.54, "neighbours_there_Å": "N 2.12, N 2.18, Si 2.37, N 2.53, N 2.65, Si 2.72", "guest_moves_Å": 1.7, "film's_largest_move_Å": 0.8, "lesser_sites_passed": 2}, {"top_eV": 2.81, "neighbours_at_the_top_Å": "N 2.09, N 2.25, Si 2.40, Si 2.47, N 2.52, N 2.73", "next_site_eV": 2.66, "neighbours_there_Å": "N 2.23, N 2.27, Si 2.35, N 2.40, N 2.43, N 2.46", "guest_moves_Å": 1.1, "film's_largest_move_Å": 0.2}], "film's_bonds_changed_at_the_end": {"broken": {"Si–N": 2}, "made": {"Si–N": 3}}, "lasting_change_in_the_film_eV": -0.41}}}, "doubts": ["Some of these results are doubtful; see the notes after them."], "notes_on_the_results": {"doubts": ["At the lowest site in cell 1, the guest binds to or undoes a flaw of the cell's own (N with 4 bonds), which may hold some of the charge, and may be rarer in a real film.", "At the lowest site in cell 2, the guest binds to or undoes a flaw of the cell's own (N with 2 bonds, N with 4 bonds), which may hold some of the charge, and may be rarer in a real film.", "At the lowest site in cell 3, the guest binds to or undoes a flaw of the cell's own (N with 2 bonds), which may hold some of the charge, and may be rarer in a real film.", "At the lowest site in cell 4, the guest binds to or undoes a flaw of the cell's own (N with 2 bonds, N with 4 bonds), which may hold some of the charge, and may be rarer in a real film."]}, "run_times": ["further relaxations at one charge, in r²SCAN at the searches' cutoff, in our DFT code, 4 runs (113 atoms): 86 to 102 s each on one H200.", "a stretch of the search for hops, in r²SCAN at the searches' cutoff, in our DFT code, 7 runs (113 atoms): 610 to 2,191 s each on one H200.", "searches for saddles and their ends with a learned potential, and not DFT, 8 runs (113 atoms): 266 to 407 s each on one shared H100.", "saddles from proposed paths, in r²SCAN at the searches' cutoff, in our DFT code, 3 runs (113 atoms): 94 to 566 s each on one H200.", "bands that could complete a lower chain, in r²SCAN at the searches' cutoff, in our DFT code, 4 runs (113 atoms): 66 to 93 s each on one H100.", "single points in r²SCAN, with the search for lower states, in our DFT code, 14 runs (112 to 113 atoms): 46 to 481 s each on 8 vCPUs (AMD EPYC).", "single points in r²SCAN, then r²SCAN+rVV10, then PBEsol, with the search for lower states, in our DFT code, 9 runs (113 atoms): 159 to 233 s each on 8 vCPUs (AMD EPYC).", "single points in HSE06, then DD-PBE0, with the search for lower states, in our DFT code, 9 runs (113 atoms): 22 to 33 s each on one H200.", "relaxations of the film with the guest taken out, in r²SCAN at the searches' cutoff, in our DFT code, 4 runs (112 atoms): 164 to 305 s each on 4 vCPUs (AMD EPYC, Intel Xeon).", "a stretch of the search for hops, in r²SCAN at the searches' cutoff, in our DFT code, 2 runs (113 atoms): 608 to 3,119 s each on one H100.", "saddles from proposed paths, in r²SCAN at the searches' cutoff, in our DFT code (113 atoms): 107 s on one H100."]}